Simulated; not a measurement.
{"formula": "Ag8GeS6", "space_group": "Pna2_1", "property": "the band gap in LAK, TASK, mTASK or HLE17, semilocal stand-ins for a hybrid", "method": {"name": "a meta-GGA made for gaps, starting from the crystal as relaxed in r²SCAN", "program": "VASP 6.6.1", "settings": {"functional": "HLE17"}, "run_in": "HLE17", "in_general": "Each meta-GGA is self-consistent on the ground state's structure and magnetic order, without spin–orbit coupling. Against measured gaps, our mean signed errors for s–p semiconductors and for insulators over 4.5 eV were: TASK +0.1 and −0.5 eV, mTASK +0.4 and +0.5, LAK −0.2 and −2.4, HLE17 −0.3 and −1.7, and r²SCAN −0.6 and −2.5. All were low for oxides with empty d shells, and TASK averaged −0.7 in oxides and fluorides. VASP gives the levels, and our own scripts find the band edges. Any check in GPAW calls Libxc through a wrapper of our own for LAK and HLE17, and makes some of its PAW files afresh.", "caveats": ["HLE17's authors scaled its exchange and correlation empirically, partly to match semiconductors' measured band gaps, and this crystal may have been among those used."]}, "values": {"band_gap_in_HLE17_in_eV": 1.22, "excess_of_the_least_direct_gap_over_the_band_gap_in_HLE17_in_eV": 0}, "structure": {"cell": {"a": 15.187, "b": 7.489, "c": 10.618}, "sites": [["Ag", "4a", 0.0137, 0.0175, 0], ["Ag", "4a", 0.059, 0.2337, 0.2236], ["Ag", "4a", 0.0683, 0.5725, 0.9048], ["Ag", "4a", 0.0911, 0.6064, 0.5825], ["Ag", "4a", 0.1324, 0.2698, 0.7582], ["Ag", "4a", 0.2234, 0.0057, 0.9714], ["Ag", "4a", 0.2305, 0.8765, 0.5755], ["Ag", "4a", 0.2407, 0.6353, 0.7945], ["Ge", "4a", 0.1234, 0.7317, 0.2372], ["S", "4a", 0.004, 0.7274, 0.1164], ["S", "4a", 0.1139, 0.8259, 0.7549], ["S", "4a", 0.1204, 0.2709, -0.0056], ["S", "4a", 0.1217, 0.4942, 0.3631], ["S", "4a", 0.1276, 0.9727, 0.3612], ["S", "4a", 0.2402, 0.7286, 0.1125]], "relaxed_in": "r²SCAN", "starting_structure": "a measured one from the Crystallography Open Database"}, "notes_on_the_results": {"notes": ["Band gap in HLE17, by VASP, on the structure that r²SCAN gave: 1.22 eV, direct, at Γ.", "Band gap in r²SCAN itself, by our DFT code in the ground state: 0.95 eV, direct, at Γ."]}, "run_times": {"this_calculation": ["VASP, HLE17 ground state and band-edge search (60 atoms, 16 k-points): 99 min on 60 vCPUs (AMD EPYC)."]}}